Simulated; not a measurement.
{"formula": "YBiSe3", "space_group": "P2_1/m", "property": "Seebeck coefficient against doping and temperature", "of": {"carriers": "electrons"}, "method": {"name": "Boltzmann equation at a constant relaxation time, on r²SCAN's bands with spin–orbit coupling and without rVV10", "program": "The DFT code and BoltzTraP2 26.3.1", "known_error": "In our tests on 18 doped crystals with gaps under 1 eV in r²SCAN, it missed 76 measured coefficients by 24 μV/K in the median, and nine in ten by under 100. Our checks add no k-points between the lines that a note describes, so a value can occasionally be off by several times what they show, above all where many bands cross near an edge, as in a supercell."}, "notes": ["Each mass is that of one parabolic band with as many electrons and the same conductivity or Seebeck coefficient. Those are of the electrons alone, and count the undoped crystal's own among them.", "While one sign of carrier conducts, the coefficient depends on how the relaxation time changes with energy, and not on its length. The second set of values has scattering in proportion to the density of states, which in doped crystals missed measurements by more, nearly always falling short, and sometimes had the wrong sign.", "The highest power factor is sought among the dopings of 10¹⁷ to 10²¹ per cm³ that give the coefficient the carriers' own sign, and leave the Fermi level within 0.5 eV of the gap.", "Doping only moves the Fermi level in the static crystal's bands, which is crude at 10²¹ per cm³. Phonon drag and polarons are left out, and whether the crystal can be so doped or so heated isn't calculated.", "The remaining notes are on the crystal's structure and ground state.", "Without spin–orbit coupling, the gap in r²SCAN+rVV10 of a compound of Pb, Bi or Po can be far wider than the real one, as it is in PbTe and Bi₂Te₃.", "With spin–orbit coupling a gap in r²SCAN+rVV10 is usually too narrow, so it needn't be nearer the real one than the gap without."], "caution": "Some of these results are doubtful; see the notes after them.", "structure": {"cell": {"a": 7.117, "b": 4.118, "c": 10.389, "beta": 100.81}, "sites": [["Y", "2e", 0.235, 0.25, 0.4784], ["Bi", "2e", 0.3505, 0.25, 0.8555], ["Se", "2e", 0.5559, 0.25, 0.3531], ["Se", "2e", 0.748, 0.25, -0.0154], ["Se", "2e", 0.9761, 0.25, 0.6638]], "relaxed_in": "r²SCAN+rVV10", "starting_structure": "a calculated one from the Alexandria database"}, "values": {"net_doping_per_cm3": [1e+18, 1e+19, 1e+20, 1e+21], "seebeck_coefficient_microvolt_per_K": {"300 K": [-432, -239, -88, -20], "600 K": [-533, -337, -161, -41], "900 K": [-408, -395, -211, -58]}, "seebeck_coefficient_with_scattering_by_density_of_states_microvolt_per_K": {"300 K": [-378, -187, -38, -15], "600 K": [-464, -268, -88, -29], "900 K": [-403, -322, -137, -41]}, "seebeck_coefficient_by_axis_microvolt_per_K": {"best conducting": {"300 K": [-432, -240, -92, -35], "600 K": [-543, -347, -175, -60], "900 K": [-501, -414, -231, -77]}, "second": {"300 K": [-430, -238, -85, 10], "600 K": [-524, -328, -148, 6], "900 K": [-356, -374, -187, -7]}, "third": {"300 K": [-435, -242, -82, 21], "600 K": [-517, -321, -134, 1], "900 K": [-108, -356, -173, -34]}}, "conductivity_over_relaxation_time_1e18_per_ohm_m_s": {"300 K": [0.054, 0.53, 4.5, 21], "600 K": [0.044, 0.43, 3.8, 20], "900 K": [0.05, 0.35, 3.2, 18]}, "conductivity_over_relaxation_time_by_axis_1e18_per_ohm_m_s": {"best conducting": {"300 K": [0.08, 0.79, 6.8, 44], "600 K": [0.068, 0.67, 6.1, 42], "900 K": [0.077, 0.57, 5.4, 40]}, "second": {"300 K": [0.069, 0.67, 5.6, 18], "600 K": [0.054, 0.53, 4.6, 16], "900 K": [0.06, 0.4, 3.5, 14]}, "third": {"300 K": [0.013, 0.13, 1.1, 1.8], "600 K": [0.01, 0.1, 0.84, 1.9], "900 K": [0.013, 0.072, 0.61, 2.0]}}, "undoped_seebeck_coefficient_microvolt_per_K": {"600 K": -87, "900 K": -86}, "undoped_seebeck_coefficient_with_scattering_by_density_of_states_microvolt_per_K": {"600 K": -272, "900 K": -198}, "undoped_seebeck_coefficient_by_axis_microvolt_per_K": {"best conducting": {"600 K": 77, "900 K": -295}, "second": {"600 K": -411, "900 K": 1}, "third": {"600 K": 280, "900 K": 308}}, "undoped_conductivity_over_relaxation_time_1e18_per_ohm_m_s": {"600 K": 0.0013, "900 K": 0.034}, "undoped_conductivity_over_relaxation_time_by_axis_1e18_per_ohm_m_s": {"best conducting": {"600 K": 0.0019, "900 K": 0.044}, "second": {"600 K": 0.0015, "900 K": 0.044}, "third": {"600 K": 0.00048, "900 K": 0.014}}, "undoped_carriers_of_each_sign_per_cm3": {"600 K": 1.6e+16, "900 K": 5.6e+17}, "fermi_level_above_the_conduction_band_bottom_eV": {"300 K": [-0.07, 0.0, 0.11, 0.33], "600 K": [-0.19, -0.07, 0.07, 0.33], "900 K": [-0.34, -0.17, 0.02, 0.32]}, "conductivity_mass_in_electron_masses": {"300 K": [0.52, 0.53, 0.63, 1.3], "600 K": [0.64, 0.65, 0.74, 1.4], "900 K": [0.8, 0.81, 0.89, 1.5]}, "seebeck_mass_in_electron_masses": {"300 K": [0.62, 0.62, 0.67, 0.68], "600 K": [0.68, 0.69, 0.73, 0.68], "900 K": [0.73, 0.74, 0.76, 0.66]}, "highest_power_factor_over_relaxation_time_1e10_W_per_m_K2_s": {"300 K": 3.8, "600 K": 10, "900 K": 15}, "doping_at_that_power_factor_per_cm3": {"300 K": 4e+19, "600 K": 1e+20, "900 K": 2e+20}, "seebeck_coefficient_at_that_power_factor_microvolt_per_K": {"300 K": -138, "600 K": -142, "900 K": -164}, "gap_of_these_bands_eV": 0.85}, "ground_state": {"method": "r²SCAN+rVV10", "program": "dft", "energy_above_hull_meV_per_atom": 36, "magnetic_order": "none"}, "notes_on_the_results": {"notes": ["The undoped crystal's own electrons and holes change the coefficient by 10 μV/K or more up to 10¹⁸ per cm³ at 900 K, and the second set's often at heavier doping and lower temperature too. Those values hang on the gap, and on giving electrons and holes the same relaxation time. r²SCAN usually makes a gap too narrow. HSE06 gives these bands a gap of 1.04 eV.", "The bands have a gap of 0.85 eV, against a gap of 1.65 eV without spin–orbit coupling.", "Within 0.3 eV of their bottom, the conduction bands have minima at the zone-boundary point k = (0.5, 0, −0.5) (one valley). Here k is in the reciprocal axes of the conventional cell. Valleys with a barrier of under 15 meV between them count as one. Where two bands cross, the interpolation can make the crossing look like a valley.", "The sums count the calculated bands' states within 1.2 eV of the band edges, with BoltzTraP2's limit on the Fermi function's argument (fd._FD_XMAX) set to 60. For the second set, our script finds the mean squared velocity at each energy in bins of 0.005 meV, on up to eight randomly shifted k-meshes.", "BoltzTraP2 interpolated the bands from 763 k-points that symmetry leaves distinct, and misses further points near the edges by about 1 meV. The crystal's lattice planes lie up to 10.2 Å apart, so each k-point near a band edge was put on a line of 12 across the zone, at right angles to those planes. As a check, the sums were repeated with lines of half as many, and with a Fourier series that is smoother from one line to the next, each time with other random shifts. That changes the given tables of Seebeck coefficients and conductivities by 1% or less, with a coefficient's size taken as at least 86 μV/K and at most 500.", "The undoped values hang on the gap, and the coefficient above all on the assumption that electrons and holes have the same relaxation time. At 600 K they hold only for a perfect crystal, since a real one's defects can outnumber so few carriers. At 300 K so few carriers cross the gap that they aren't given.", "The values without an axis are for grains of all orientations side by side. In so low a symmetry the axes are the conductivity's principal ones, which are found anew at each doping and temperature. It can conduct under 5% as well along the third as it does at best, so the coefficient there is of little use, and a few carriers of the other sign can set it."]}, "run_times": {"this_property": ["r²SCAN single point, 2 runs (10 atoms): 10 s (36 k-points) and 18 s (144 k-points) on 4 vCPUs (AMD EPYC).", "r²SCAN single point with band energies (10 atoms, 36 k-points, bands at 89 k-points): 8 s on 16 vCPUs (AMD EPYC).", "r²SCAN single point with band energies, 2 runs (10 atoms, 36 k-points): 14 s (bands at 19 k-points) and 16 s (bands at 41 k-points) on 4 vCPUs (AMD EPYC).", "r²SCAN+SOC single point with band energies, 3 runs (10 atoms, 36 k-points): from 36 s (bands at 46 k-points) to 1.7 min (bands at 135 k-points) on 16 vCPUs, summing to 3.0 min.", "r²SCAN+SOC single point with band energies, 2 runs (10 atoms, 36 k-points, bands at 243 k-points): 85 to 93 s each on 16 vCPUs (Intel Xeon).", "BoltzTraP2, band interpolation and Boltzmann transport, 3 runs (10 atoms, 8 bands): from 10 s (622 irreducible k-points) to 18 s (763 irreducible k-points) on 4 vCPUs (AMD EPYC), summing to 41 s.", "BoltzTraP2, band interpolation and search for valleys (10 atoms, 8 bands, 283 irreducible k-points): 3 s on 4 vCPUs (AMD EPYC).", "Together these used 1.7 vCPU-hours."]}}